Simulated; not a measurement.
{"formula": "Cs2SrEuSb2", "space_group": "P-4m2", "property": "Mössbauer parameters", "of": {"nucleus": "121Sb"}, "method": {"name": "r²SCAN+rVV10", "program": "dft", "known_error": "In our tests its isomer shifts missed 16 measured ones by 0.5 mm/s on average, and its quadrupole couplings missed 83 measured ones of various elements, three of them Sb's, by 10% in the median."}, "notes": ["The parameters are for atoms at rest. Velocities are for the γ ray of 37.13 keV. The coupling is eQVzz, for the ground level's tabulated quadrupole moment Q of −543 mb (Stone, IAEA, INDC(NDS)-0833, 2021).", "The hyperfine field rests on the calculated magnetic order, leaves out its orbital and dipolar parts, and isn't given as a value. At Sb in Pd₂MnSb it was 15% too large (Phys. Rev. C 13, OSTI 7362589).", "The isomer shift is against InSb, from the density at the nucleus by a straight line that is fitted to the measured shifts of 16 sites. In our tests that line put InSb itself at +0.47 mm/s, and not at zero. How well it ranks similar crystals hasn't been tested.", "Spin–orbit coupling is left out, which can move the gradients at and beside Eu and Sb. In our tests it moved some heavy elements' by next to nothing, and Bi's in Bi₂Se₃ by over half.", "The gradients are those of the magnetic state, whose order, uneven filling of the orbitals or slight distortion can give a site a gradient or an asymmetry that the structure's symmetry forbids.", "The remaining notes are on the crystal's structure and ground state.", "r²SCAN can make the volume of a compound of divalent Eu 5% too small.", "r²SCAN puts europium's filled 4f states too high, so the real gap may be much wider than r²SCAN's.", "With spin–orbit coupling a gap in r²SCAN+rVV10 is usually too narrow, so it needn't be nearer the real one than the gap without.", "r²SCAN+rVV10 can choose the wrong magnetic order, or give one to a crystal that really has none."], "values": {"sites": {"Sb": {"isomer_shift_mm_per_s": 1.18, "quadrupole_coupling_mm_per_s": -1.79, "Vzz_1e21_V_per_m2": 4.08, "asymmetry": 0.15, "Vzz_axis": "along c", "contact_hyperfine_field_T": null}}}, "structure": {"cell": {"a": 5.616, "c": 8.792}, "sites": [["Cs", "2g", 0, 0.5, 0.3687], ["Sr", "1a", 0, 0, 0], ["Eu", "1b", 0.5, 0.5, 0], ["Sb", "2g", 0, 0.5, 0.8051]], "relaxed_in": "r²SCAN+rVV10", "starting_structure": "a calculated one from the Open Quantum Materials Database"}, "ground_state": {"method": "r²SCAN+rVV10", "program": "dft", "energy_above_hull_meV_per_atom": 2, "magnetic_order": "antiferromagnetic"}, "notes_on_the_results": {"notes": ["At Sb the calculation gives a contact hyperfine field of zero.", "By Löwdin's projections, Sb's valence shell holds 1.53 s and 4.04 p electrons, of which the p orbital along the axis of Vzz holds 1.32 electrons, and the two across it 1.36 each on average. These counts move charge from anions to cations, so they compare only between sites with like neighbours, and to about 0.03 electron. In our tests an imbalance of under 0.2 electron followed the gradient poorly. In a few test crystals an s electron was worth about −19 mm/s of shift, and a p electron +1."]}, "run_times": {"this_property": ["r²SCAN+rVV10 single point with electric field gradients (12 atoms, 96 k-points, spin-polarised): 57 s on 16 vCPUs (Intel Xeon).", "r²SCAN+rVV10 single point (12 atoms, 96 k-points, spin-polarised): 61 s on 16 vCPUs (Intel Xeon).", "Together these used 31 vCPU-minutes."]}}